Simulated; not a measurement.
{"formula": "La2Au4SnGe3", "space_group": "P-4m2", "property": "orbital make-up of the electronic states", "method": {"name": "r²SCAN, with Löwdin's projections of the states", "program": "our DFT code", "known_error": "In our tests on 61 crystals, our DFT code and VASP agreed within 0.05 eV on a centre and 1 point on a share nine times in ten, but another choice of orbitals often changes a share by 10 to 60% of itself, and typically moves a centre by 0.1 eV, or by 0.3 for an early metal's d and 0.7 for a metal's p."}, "notes": ["Our DFT code projects the states on free atoms' orbitals, made orthogonal by Löwdin's method, and our own script averages over energy, so counts and shares are approximate.", "A shell's centre is the mean energy of the middle 80% of its filled states, over all its element's atoms, and its marks are the means around their 10% and 90% points. Its count includes its share of the bonds, so a formally empty shell has one too.", "Energies are from the Fermi level, and states are counted down to −12 eV, or −17 for La 5d, Sn 5s, Sn 5p, Ge 4s and Ge 4p. A shell may have gaps between its marks, so its centre is a mean and needn't be a level. Weight in a distant band can pull a mark far out, and the centre too.", "Densities of states are of both spins, and are converged to about 5%, except beside narrow peaks and in dips. Those at the Fermi level are averaged over about 0.1 eV, so beside a steep edge they take in its tail.", "The rest of the states lies in shells that aren't named, such as most elements' outer s, or in no orbital, as between the atoms. Most metals' empty p shells aren't projected on, so their neighbours' counts and shares take in part of that weight.", "The d shell of La is wide enough to take in part of the neighbours' states, so its weight in the filled states and at the Fermi level can be too high.", "The f shell of La is empty in the free atom, so its count is mixed in from other states, and its weight in the filled states and at the Fermi level depends much on the projection.", "These states are calculated without spin–orbit coupling, which would split Au 5d and Sn 5p."], "values": {"filled_shells": {"La 5d": {"electrons_per_atom": 2.1, "centre_eV": -2.68, "lower_mark_eV": -7.8, "upper_mark_eV": -0.4}, "La 4f": {"electrons_per_atom": 0.2, "centre_eV": -1.9, "lower_mark_eV": -5.7, "upper_mark_eV": -0.2}, "Au 5d": {"electrons_per_atom": 9.6, "centre_eV": -5.29, "lower_mark_eV": -6.5, "upper_mark_eV": -3.6}, "Sn 5s": {"electrons_per_atom": 1.5, "centre_eV": -7.59, "lower_mark_eV": -10.7, "upper_mark_eV": -2.2}, "Sn 5p": {"electrons_per_atom": 2.7, "centre_eV": -3.6, "lower_mark_eV": -8.0, "upper_mark_eV": -0.7}, "Ge 4s": {"electrons_per_atom": 1.5, "centre_eV": -8.75, "lower_mark_eV": -10.7, "upper_mark_eV": -2.6}, "Ge 4p": {"electrons_per_atom": 3.0, "centre_eV": -3.45, "lower_mark_eV": -6.7, "upper_mark_eV": -0.7}}, "states_at_the_fermi_level_per_eV_per_atom": 0.38, "mean_states_per_eV_per_atom_in_ranges_from_the_fermi_level": {"−1.5 to 0 eV": 0.45, "−0.3 to 0 eV": 0.41, "0 to 0.3 eV": 0.39, "0 to 1.5 eV": 0.39}, "shares_at_the_fermi_level_percent": {"Ge 4p": 30, "La 5d": 28, "Au 5d": 12, "Sn 5p": 10, "La 4f": 6, "Ge 4s": 4, "Sn 5s": 2, "the rest": 9}, "states_at_the_fermi_level_per_eV_per_atom_of_its_element": {"La 5d": 0.54, "La 4f": 0.11, "Au 5d": 0.11, "Sn 5s": 0.059, "Sn 5p": 0.36, "Ge 4s": 0.049, "Ge 4p": 0.37}}, "structure": {"cell": {"a": 4.463, "c": 10.995}, "sites": [["La", "2g", 0, 0.5, 0.2327], ["Au", "1a", 0, 0, 0], ["Au", "1b", 0.5, 0.5, 0], ["Au", "2g", 0, 0.5, 0.6448], ["Sn", "1c", 0.5, 0.5, 0.5], ["Ge", "1d", 0, 0, 0.5], ["Ge", "2g", 0, 0.5, 0.8719]], "relaxed_in": "r²SCAN", "starting_structure": "a calculated one from the Alexandria database"}, "ground_state": {"method": "r²SCAN", "program": "our DFT code", "energy_above_hull_meV_per_atom": 7, "magnetic_order": "none"}, "notes_on_the_results": {"notes": ["Within 1.5 eV of the Fermi level the density of states, per eV and atom and averaged over about 0.1 eV, is highest (1.04) at the upper end of that range. Within 1.5 eV of the Fermi level it is lowest (0.10) at +0.60 eV."]}, "run_times": {"this_property": ["Our DFT code, r²SCAN single point with density of states (10 atoms, 256 k-points, 1,350-point k-mesh for the density of states): 36 s on 16 vCPUs (AMD EPYC)."]}}